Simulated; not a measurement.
{"property": "formation energy and charge levels of a defect in a 2D semiconductor or insulator", "host": "monolayer WSe₂ (2H) under 2% biaxial tension", "formula": "WSe2", "defect": "Si on a site of Se", "symbol": "Si_Se", "series": ["Atoms on a site of Se, in monolayer WSe₂ under 2% biaxial tension, with what is put in changing", "Si_Se in monolayer WSe₂, with the biaxial strain changing"], "method": "Plane-wave PAW DFT in our DFT code, on a free-standing monolayer that repeats only in its plane, with no symmetry and no vibrations. r²SCAN+rVV10 made 67 rough relaxations in a cell of 48 sites at one k-point, from different sites, remade bonds, random moves and net spins, and from the lowest neutral shapes among 120 relaxations in a learned potential. The search had no starts from the learned potential PET-MAD. In 3,051 other cases its starts gave a neutral form over 0.1 eV (4% of a typical gap) below the other first starts' in 1.0%, and such a form of another defect in 2.4%. That test covered only neutral states. r²SCAN+rVV10 relaxed the lowest few at each charge in the main cell of 108 sites at Γ, and HSE06, which has no dispersion here, relaxed the lowest few of those, and each charge's shape at the next. r²SCAN+rVV10 also tried HSE06's lowest. rev-vdW-DF2 relaxed only r²SCAN+rVV10's lowest, or failing that HSE06's. Each of these three functionals has its own lattice, which is strained and held. Forces were brought under 0.025 eV/Å. The charges from −2 to +2 were tried. The screened hybrid is a single point on HSE06's structure. It is r²SCAN with a share of exact exchange that follows the sheet's calculated screening, from 6% at short range to 100% at long range. Spin–orbit coupling is only in the values that name it, which are single points with any moment along the normal. Each listed charge's lowest state in the main cell was tested by our DFT code's search for lower electronic states. A charged cell is corrected to a lone defect by our own form of the dielectric-slab correction (after Komsa and others, Phys. Rev. X 4, 031044), with r²SCAN+rVV10's static polarisabilities and the far atoms' potentials.", "lab_check_and_known_error": "This kind missed its lab check for levels, sites and ionisation energies, and passed it for the type of doping. The levels were measured by tunnelling in Mo and W dichalcogenides on substrates, while these sheets are free, and are themselves uncertain by 0.1 to 0.35 eV. With spin–orbit shifts added, HSE06's one-electron levels missed 21 measured depths by 0.30 eV on average (14% of the gap, against a mark of 10%), mostly by being shallower, and ordered 87% of clearly different pairs rightly. Its charge transition levels missed 12 by 0.29 eV (15%), the screened hybrid's by 0.27 (14%), and both ordered only 55% rightly. HSE06 had the measured type of doping in 24 of 26 cases, and the site, shape or spin in 10 of 14, some of them measured on thicker crystals, and two hosts' ionisation energies missed by 3% on average. Before doubtful measurements were set aside those were 25 of 29, 10 of 15 and, for three hosts, 6%. No formation energy was checked against a measurement. In r²SCAN+rVV10, and mostly in Mo and W dichalcogenides, a cell about twice as large moved formation energies and levels by 0.02 eV on average (under 1% of the mean energy or gap), though a shallow carrier's can move by 0.2. In that functional VASP repeated 49 formation energies to 0.02 eV on average (0.7% of their mean size), and 99 levels to under 0.01 eV (0.3% of the gap). In 59 cases from across this kind, a search with three times the starts found an HSE06 state that was over 0.1 eV lower (4% of a typical gap) at 10 of 195 charges, by up to 0.85 eV, though at none in a Mo or W dichalcogenide.", "definitions": "A defect counts as named while its guests stay near their sites and no other atom leaves its own by most of a bond. Other defects of the same atoms, such as swaps, weren't searched in full. Charge transition levels are thermodynamic, between the lowest shapes and spins found at each charge, and include the weakly screened energy of charging a sheet in vacuum. Of the band gaps, only the screened hybrid's and G₀W₀'s have that energy too, so a level just beyond another method's edge (a negative depth) can be inside a free sheet's gap. The screened hybrid's depths can be a few tenths of an eV too large, as its gap is mostly wider than G₀W₀'s and lacks spin–orbit coupling. A substrate or a dielectric would narrow the gap, and make donors and acceptors shallower. A carrier spreads over the cell if its mean weight on the outer half of the atoms is over 60% of that on all. A charge that is only such a carrier isn't counted, and a method that doesn't hold a charge has no value for its levels. A defect that is positive at mid-gap acts as a donor, and one that is negative as an acceptor, while a neutral one may still be a deep trap. There two charges are given where a level lies within 0.1 eV, and a neutral defect's spread carrier counts as given up. The screening length is 2π times the in-plane polarisability. One-electron levels are Kohn–Sham eigenvalues above that method's valence band, aligned by the far atoms with no charge correction. They're among the ten bands on either side of the last filled one, less those that spread over the cell. Without spin or spin–orbit coupling each holds two electrons. HSE06's solid reservoirs have r²SCAN+rVV10's cells, which are scaled to its own minimum unless they hold layers, chains or molecules. In a limit that is rich in one of the host's elements, the monolayer sets the other's, and no further compound is considered. A method in which the monolayer is unstable against its elements has no such limits. Heights count from the bent sheet, and nearest atoms are in Å from the defect's middle, with z along the normal. Moments are Hirshfeld's. A small v is a vacancy.", "notes": ["At the charge +2, r²SCAN+rVV10 didn't hold a further hole at the defect.", "At the charge +1, HSE06 didn't hold a further hole at the defect.", "In HSE06 the level to the charge -2 lies well inside the conduction band, and isn't listed."], "host_values": {"lattice_constants_Å": {"HSE06": [3.353], "r²SCAN+rVV10": [3.365], "rev-vdW-DF2": [3.37]}, "bonds_in_HSE06_Å": {"W–Se": [2.54]}, "band_gap_eV": {"HSE06": 1.79, "screened hybrid": 2.29, "r²SCAN+rVV10": 1.46, "rev-vdW-DF2": 1.37, "r²SCAN+rVV10 with spin–orbit coupling": 1.17}, "valence_band_from_the_vacuum_eV": {"HSE06": -5.56, "screened hybrid": -5.84, "r²SCAN+rVV10": -5.44, "rev-vdW-DF2": -5.41, "r²SCAN+rVV10 with spin–orbit coupling": -5.17}, "static_screening_length_in_r²SCAN+rVV10_Å": 45.5, "formation_energy_eV_per_formula_unit": {"HSE06": -1.91, "r²SCAN+rVV10": -1.59, "rev-vdW-DF2": -1.45}}, "formation_energy_when_neutral_eV": {"from diamond-structure Si and solid Se (P3_121)": {"HSE06": 2.87, "r²SCAN+rVV10": 2.85, "rev-vdW-DF2": 2.64}, "on the two limits": "They are lower bounds, since a guest's own compounds with the host's elements may form first, which can raise them by several eV.", "W-rich, with Si from diamond-structure Si": {"HSE06": 1.91, "r²SCAN+rVV10": 2.06, "rev-vdW-DF2": 1.92}, "Se-rich, with Si from diamond-structure Si": {"HSE06": 2.87, "r²SCAN+rVV10": 2.85, "rev-vdW-DF2": 2.64}}, "charge_with_the_Fermi_level_at_mid_gap": {"HSE06": "0", "screened hybrid": "0", "r²SCAN+rVV10": "0", "rev-vdW-DF2": "0"}, "charges_stable_within_the_gap": {"HSE06": [0, -1], "screened hybrid": [0, -1]}, "charge_transition_levels": [{"transition": "(0/-1)", "from_the_vacuum_eV": {"HSE06": -4.28, "screened hybrid": -4.36, "r²SCAN+rVV10": -4.34, "rev-vdW-DF2": -4.31, "r²SCAN+rVV10 with spin–orbit coupling": -4.33}, "above_the_valence_band_eV": {"HSE06": 1.28, "screened hybrid": 1.48, "r²SCAN+rVV10": 1.1, "rev-vdW-DF2": 1.09, "r²SCAN+rVV10 with spin–orbit coupling": 0.84}, "below_the_conduction_band_eV": {"HSE06": 0.51, "screened hybrid": 0.8, "r²SCAN+rVV10": 0.36, "rev-vdW-DF2": 0.27, "r²SCAN+rVV10 with spin–orbit coupling": 0.33}}], "agreement_of_the_methods": "HSE06, r²SCAN+rVV10 and rev-vdW-DF2 agree on the sign of the formation energy from the elements, and span 0.23 eV, or 8% of the largest. HSE06, screened hybrid, r²SCAN+rVV10 and rev-vdW-DF2 agree on its charge at mid-gap. From the vacuum, the 4 functionals' (0/-1) levels span 0.08 eV, or 4% of HSE06's gap.", "states": [{"charge": 0, "method": "HSE06", "net_spin_μB": 0, "structure": "One Si lies 0.56 Å inwards from a site of Se, with 3 W at 2.41 Å and 1 Se at 2.57 Å.", "Bader_charges_e": ["Si +0.35"], "one_electron_levels_in_the_gap_eV": {"HSE06": [], "r²SCAN+rVV10 with spin–orbit coupling": ["1.10 (×2): empty"]}, "nearest_atoms": ["Si 0.00 0.00 1.07", "W 0.00 -2.14 -0.04", "W 1.85 1.07 -0.04", "W -1.85 1.07 -0.04", "Se 0.00 0.00 -1.49", "Se -1.70 2.93 1.64", "Se -3.39 0.00 1.64", "Se 1.69 -2.93 1.64", "Se 3.39 0.00 1.64", "Se 1.69 2.94 1.64", "Se -1.70 -2.93 1.64"]}, {"charge": -1, "method": "HSE06", "net_spin_μB": 1, "structure": "One Si lies 0.17 Å inwards from a site of Se, with 3 W at 2.48 Å.", "largest_moments_μB": ["Si 0.58", "W 0.06", "W 0.06", "W 0.06"], "Bader_charges_e": ["Si +0.12"], "one_electron_levels_in_the_gap_eV": {"HSE06": ["0.30: up, filled, 40% on Si, 39% on W, 21% on Se", "0.15 (×2): down, filled, 70% on W, 26% on Se, 5% on Si"], "r²SCAN+rVV10 with spin–orbit coupling": ["0.12: filled"]}, "charge_correction_eV": 0.72, "nearest_atoms": ["Si 0.00 0.00 1.45", "W 0.00 -1.98 -0.04", "W 1.71 0.99 -0.04", "W -1.71 0.99 -0.04", "Se 0.00 0.00 -1.65", "Se -3.34 0.00 1.62", "Se -1.67 2.89 1.62", "Se 1.67 -2.89 1.62", "Se 1.67 2.89 1.62", "Se -1.67 -2.89 1.62", "Se 3.34 0.00 1.62"]}], "lowest_neutral_shapes_of_the_search": [{"method": "r²SCAN+rVV10, roughly, in the small cell", "above_the_lowest_eV": 0.0, "net_spin_μB": 0, "structure": "One Si lies 0.56 Å inwards from a site of Se, with 3 W at 2.41 Å and 1 Se at 2.57 Å."}, {"method": "r²SCAN+rVV10, roughly, in the small cell", "above_the_lowest_eV": 0.57, "net_spin_μB": 2, "structure": "One Si lies 0.15 Å inwards and 0.05 Å sideways from a site of Se, with 3 W at 2.46, 2.49 and 2.53 Å."}], "run_times": ["r²SCAN+rVV10 single point in our DFT code (48 atoms): 22 s on 4 vCPUs (AMD EPYC).", "r²SCAN+rVV10 rough relaxations of the search, up to eight in turn, in our DFT code, 17 runs (48 atoms): 57 to 1,171 s each on 4 vCPUs (AMD EPYC 9755).", "relaxations with a learned potential, and not DFT (48 atoms): 3 s on one shared H100.", "r²SCAN+rVV10 single point in our DFT code, 5 runs (108 atoms): 34 to 137 s each on 16 vCPUs (AMD EPYC, AMD EPYC 9755, Intel Xeon 6975P-C).", "r²SCAN+rVV10 relaxation in our DFT code, 8 runs (108 atoms): 94 to 268 s each on 16 vCPUs (AMD EPYC 9755, Intel Xeon 6975P-C).", "HSE06 single point in our DFT code (108 atoms): 14 s on one H200.", "HSE06 relaxation in our DFT code, 8 runs (108 atoms): 15 to 39 s each on one H100.", "HSE06 search for a lower electronic state in our DFT code, 3 runs (108 atoms): 39 to 63 s each on one H100.", "r²SCAN+rVV10 search for a lower electronic state in our DFT code, 3 runs (108 atoms): 397 to 891 s each on 16 vCPUs (AMD EPYC 9755).", "screened hybrid single point in our DFT code (108 atoms): 32 s on one H200.", "screened hybrid single point with a search for a lower electronic state in our DFT code, 3 runs (108 atoms): 43 to 102 s each on one H100.", "rev-vdW-DF2 single point in our DFT code (108 atoms): 33 s on 16 vCPUs (AMD EPYC).", "rev-vdW-DF2 relaxation with a search for a lower electronic state in our DFT code, 3 runs (108 atoms): 73 to 269 s each on 16 vCPUs (AMD EPYC 9755).", "r²SCAN+rVV10 spin–orbit single point in our DFT code (108 atoms): 16 s on one H200.", "r²SCAN+rVV10 spin–orbit single point with a search for a lower electronic state in our DFT code, 3 runs (108 atoms): 21 to 37 s each on one H100."]}